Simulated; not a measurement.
{"formula": "PbSn3Te4", "space_group": "Pm-3m", "property": "Mössbauer parameters", "of": {"nucleus": "119Sn"}, "method": {"name": "r²SCAN+rVV10", "program": "dft", "known_error": "In our tests its isomer shifts missed 27 measured ones by 0.12 mm/s on average, and its splittings were typically a quarter off, and too large for tin(II)."}, "notes": ["The parameters are for atoms at rest. Velocities are for the γ ray of 23.87 keV. The splitting has the sign of eQVzz, for the excited level's tabulated quadrupole moment Q of −132 mb (Stone, IAEA, INDC(NDS)-0833, 2021).", "The isomer shift is against CaSnO₃ or SnO₂, from the density at the nucleus by a straight line that is fitted to the measured shifts of 27 sites. How well it ranks similar crystals hasn't been tested.", "Spin–orbit coupling is left out, which can move the gradients at and beside Pb, Sn and Te. In our tests it moved some heavy elements' by next to nothing, and Bi's in Bi₂Se₃ by over half.", "The remaining notes are on the crystal's structure and ground state.", "Without spin–orbit coupling, the gap in r²SCAN+rVV10 of a compound of Pb, Bi or Po can be far wider than the real one, as it is in PbTe and Bi₂Te₃."], "values": {"sites": {"Sn": {"isomer_shift_mm_per_s": 3.52, "quadrupole_splitting_mm_per_s": 0.02, "Vzz_1e21_V_per_m2": -0.197, "asymmetry": 0, "Vzz_axis": "along ⟨100⟩ (towards a neighbouring Te)"}}}, "structure": {"cell": {"a": 6.375}, "sites": [["Pb", "1a", 0, 0, 0], ["Sn", "3c", 0, 0.5, 0.5], ["Te", "1b", 0.5, 0.5, 0.5], ["Te", "3d", 0.5, 0, 0]], "relaxed_in": "r²SCAN+rVV10", "starting_structure": "an ordered model of a disordered alloy, made by putting other elements into a structure from the Materials Project or the Crystallography Open Database and relaxing it with the learned potential PET-OMat"}, "ground_state": {"method": "r²SCAN+rVV10", "program": "dft", "energy_above_hull_meV_per_atom": 5, "magnetic_order": "none"}, "notes_on_the_results": {"notes": ["By Löwdin's projections, Sn's valence shell holds 1.89 s and 1.94 p electrons, of which the p orbital along the axis of Vzz holds 0.65 electrons, and the two across it 0.65 each on average. These counts move charge from anions to cations, so they compare only between sites with like neighbours, and to about 0.03 electron. In our tests an imbalance of under 0.2 electron followed the gradient poorly. In a few test crystals an s electron was worth about +3.6 mm/s of shift, and a p electron −0.4."]}, "run_times": {"this_property": ["r²SCAN+rVV10 single point with electric field gradients (8 atoms, 500 k-points): 11 s on 4 vCPUs (AMD EPYC).", "r²SCAN+rVV10 single point (8 atoms, 500 k-points): 12 s on 4 vCPUs (AMD EPYC).", "Together these used 92 vCPU-seconds."]}}